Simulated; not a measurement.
{"formula": "MnAuSb", "space_group": "F-43m", "property": "plasma frequency and Fermi velocity", "method": {"name": "r²SCAN", "program": "The DFT code and BoltzTraP2 26.3.1", "known_error": "In our tests on 28 metals, its plasma frequencies missed the measured ones by 13% in the median and were mostly too high, most of all in the magnets Fe and FeSn, at 1.7 and 2.6 times the measured."}, "notes": ["BoltzTraP2 interpolated the bands from 120 irreducible k-points. The sums over the Fermi surface are at 300 K, without spin–orbit coupling. The plasma frequency is Drude's, unscreened. All electrons are taken to have one mean free path λ, which isn't calculated. Correlations that make electrons heavier are left out.", "These are the figures of the magnetic order that is given, and can change much with that order.", "The remaining notes are on the crystal's structure and ground state.", "A crystal with this formula and space group has been made, but this one began from another, predicted structure, and needn't have the same arrangement of atoms.", "r²SCAN can give a metal moments that are too large, or that the real one lacks, and can choose the wrong order.", "r²SCAN's large moments on Mn made several metals' volumes over 5% too large in our tests."], "values": {"plasma_frequency_eV": 6.16, "rms_fermi_velocity_1e5_m_per_s": 9.63, "resistivity_times_mean_free_path_1e-16_ohm_m2": 13.3, "spin_polarisation_of_current_percent": 45}, "structure": {"cell": {"a": 6.336}, "sites": [["Mn", "4a", 0, 0, 0], ["Au", "4c", 0.25, 0.25, 0.25], ["Sb", "4d", 0.75, 0.75, 0.75]], "relaxed_in": "r²SCAN", "starting_structure": "a calculated one from the Open Quantum Materials Database"}, "ground_state": {"method": "r²SCAN", "program": "dft", "energy_above_hull_meV_per_atom": 115, "magnetic_order": "ferromagnetic"}, "notes_on_the_results": {"notes": ["The mean plasma frequency is 5.24 eV for the majority spin and 3.23 eV for the minority spin, which add in squares. In these sums the two spins have 0.18 and 0.15 states per eV and atom, with root-mean-square velocities of 11.0 and 7.60 × 10⁵ m/s. With one relaxation time, the current's spin polarisation is 45%, in favour of the majority spin.", "The remaining notes are on the crystal's structure and ground state.", "Another structure of this formula, a measured one (COD 1510238) in space group F-43m too but with its atoms arranged differently, lies 80 meV per atom below the crystal."]}, "run_times": {"this_property": ["r²SCAN single point with band energies, 3 runs (3 atoms, 16×16×16 k-mesh, spin-polarised): from 39 s (bands at 56 k-points) to 61 s (bands at 320 k-points) on 4 vCPUs (Intel Xeon), summing to 2.4 min.", "BoltzTraP2, band interpolation and Boltzmann transport, 2 runs (3 atoms, 6 bands): 15 s (120 irreducible k-points) and 17 s (56 irreducible k-points) on 4 vCPUs (AMD EPYC).", "Together these used 12 vCPU-minutes."]}}